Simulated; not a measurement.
{"formula": "NaNbO3", "space_group": "R3c", "property": "phonon spectrum", "method": {"name": "harmonic phonons by finite displacements in r²SCAN", "program": "The DFT code for the forces and phonopy 4.13 for the interpolation, with our own scripts for the force constants and sums", "known_error": "In our tests of r²SCAN on insulators without moments, the highest optical frequency at Γ, without any longitudinal shift, was typically 1.3% from the measured one (91 crystals) and the entropy at 298 K 1.2% (62), with nine in ten within about 6 and 4%, but one soft polar mode was 30% too low."}, "notes": ["The force constants are from frozen waves at 4 distinct wavevectors, on a superlattice that is at least 10 Å across.", "The LO–TO splitting is from Born charges and ε∞ found by perturbation theory with r²SCAN.", "The sums over the modes are given whether or not the crystal survives to each temperature, and leave out anharmonicity and thermal expansion.", "An instability between the calculated wavevectors could be missed, as could a weak one to a uniform strain.", "The Debye temperature is that of a Debye spectrum with the same mean frequency, and can lie far from the usual one, which rests on the sound waves.", "Wavevectors q are in the reciprocal axes of the conventional cell.", "The remaining notes are on the crystal's structure and ground state.", "In a wide-gap oxide of Ti, V, Nb, Ta, Mo or W, the gap in r²SCAN is typically 0 to 15% below the measured edge of absorption, by our tests."], "caution": "Some of these results are doubtful; see the notes after them.", "structure": {"cell": {"a": 5.488, "c": 13.77}, "sites": [["Na", "6a", 0, 0, 0], ["Nb", "6a", 0, 0, 0.2396], ["O", "18b", 0.0988, 0.3366, 0.3066]], "relaxed_in": "r²SCAN", "starting_structure": "a measured one from the Crystallography Open Database"}, "values": {"has_imaginary_modes": false, "highest_frequency_cm-1": 916, "optical_frequencies_at_gamma_cm-1": [101, 101, 150, 155, 202, 202, 205, 205, 212, 234, 234, 258, 258, 259, 266, 318, 318, 356, 417, 428, 428, 557, 557, 611, 651, 651, 916], "frequencies_at_zone_boundary_cm-1": {"q = (0, 1/2, 1)": [95, 101, 118, 122, 142, 151, 160, 174, 185, 210, 216, 233, 250, 265, 275, 296, 301, 309, 335, 346, 378, 411, 431, 463, 537, 548, 578, 671, 859, 890], "q = (1/2, 0, 1/2)": [105, 105, 125, 125, 157, 157, 171, 171, 205, 205, 225, 225, 249, 249, 286, 286, 293, 293, 360, 360, 372, 372, 420, 420, 608, 608, 638, 638, 886, 886], "q = (0, 0, 3/2)": [119, 119, 119, 119, 139, 139, 207, 207, 207, 207, 215, 215, 264, 264, 264, 264, 274, 274, 376, 376, 376, 376, 431, 431, 607, 607, 607, 607, 884, 884]}, "dispersion_cm-1": {"(ζ, 0, 0)": {"ζ = 0": [0, 0, 0, 101, 120, 150, 155, 202, 202, 205, 205, 212, 234, 257, 258, 259, 266, 295, 318, 356, 414, 417, 428, 430, 557, 611, 650, 651, 858, 916], "ζ = 3/4*": [84, 116, 130, 140, 145, 154, 169, 187, 192, 198, 217, 238, 245, 256, 265, 289, 300, 302, 325, 350, 386, 400, 431, 435, 564, 607, 608, 645, 871, 892], "ζ = 3/2": [95, 101, 118, 122, 142, 151, 160, 174, 185, 210, 216, 233, 250, 265, 275, 296, 301, 309, 335, 346, 378, 411, 431, 463, 537, 548, 578, 671, 859, 890]}, "(ζ, ζ, 0)": {"ζ = 0": [0, 0, 0, 101, 120, 150, 155, 202, 202, 205, 205, 212, 234, 257, 258, 259, 266, 295, 318, 356, 414, 417, 428, 430, 557, 611, 650, 651, 858, 916], "ζ = 1/3*": [111, 120, 126, 133, 141, 152, 155, 167, 211, 212, 226, 233, 236, 246, 276, 299, 310, 323, 339, 356, 370, 376, 421, 440, 552, 601, 608, 653, 878, 884], "ζ = 1/2": [95, 101, 118, 122, 142, 151, 160, 174, 185, 210, 216, 233, 250, 265, 275, 296, 301, 309, 335, 346, 378, 411, 431, 463, 537, 548, 578, 671, 859, 890]}, "(0, 0, ζ)": {"ζ = 0": [0, 0, 0, 101, 101, 155, 166, 202, 202, 205, 205, 224, 234, 234, 258, 258, 259, 318, 318, 356, 411, 417, 428, 428, 557, 557, 651, 651, 848, 916], "ζ = 3/4*": [57, 57, 126, 126, 129, 144, 159, 201, 201, 207, 207, 235, 248, 253, 253, 267, 267, 325, 327, 327, 415, 415, 419, 430, 569, 569, 642, 642, 858, 908], "ζ = 3/2": [119, 119, 119, 119, 139, 139, 207, 207, 207, 207, 215, 215, 264, 264, 264, 264, 274, 274, 376, 376, 376, 376, 431, 431, 607, 607, 607, 607, 884, 884]}}, "density_of_states": {"bin_width_cm-1": 50, "percent_of_modes": [0, 3, 14, 13, 13, 12, 10, 7, 8, 0, 0, 6, 5, 2, 0, 0, 0, 6, 1]}, "mean_frequency_cm-1": 337, "mean_frequency_by_element_cm-1": {"Na": 181, "Nb": 256, "O": 416}, "debye_temperature_of_the_mean_frequency_K": 646, "widest_gap_cm-1": 177, "branch_groups": [{"branches": 24, "range_cm-1": [0, 463], "kinetic_energy_percent": {"O": 52, "Na": 25, "Nb": 23}}, {"branches": 4, "range_cm-1": [537, 671], "kinetic_energy_percent": {"O": 91}}, {"branches": 2, "range_cm-1": [848, 916], "kinetic_energy_percent": {"O": 94}}], "zero_point_energy_meV_per_atom": 62.7, "vibrational_free_energy_meV_per_atom": {"50 K": 63, "100 K": 61, "200 K": 52, "298 K": 34, "600 K": -56, "1000 K": -231}, "vibrational_entropy_J_per_K_mol_atoms": {"50 K": 1.0, "100 K": 4.7, "200 K": 13.4, "298 K": 20.5, "600 K": 35.7, "1000 K": 47.9}, "isochoric_heat_capacity_J_per_K_mol_atoms": {"50 K": 2.7, "100 K": 8.7, "200 K": 16.2, "298 K": 19.7, "600 K": 23.3, "1000 K": 24.3}, "isochoric_specific_heat_at_298_K_J_per_g_K": 0.6, "mean_on_site_force_constant_N_per_m": {"Na": 49, "Nb": 503, "O": 208}, "rms_displacement_along_one_axis_at_298_K_Å": null, "rms_displacement_along_one_axis_at_0_K_Å": null, "rms_displacement_by_axis_at_298_K_Å": null}, "measured": ["Measured on NaNbO3 (rhombic, Pbcm): standard entropy 117 J/(mol K), or 23.4 J/(K·mol of atoms) (298 K).", "Measured on NaNbO3 (rhombic, Pbcm): standard entropy 117 J/(mol K) (298 K)."], "ground_state": {"method": "r²SCAN", "program": "dft", "energy_above_hull_meV_per_atom": 0, "magnetic_order": "none"}, "notes_on_the_results": {"notes": ["No mode is imaginary at the wavevectors that were calculated. Between them the interpolation dips to 19i cm⁻¹ in a few modes, which is probably its own error.", "The optical frequencies at Γ are without the shift of the longitudinal modes, which takes none above the highest.", "The zone's boundary is listed only where a wave doubles the cell. The softest mode there has 61% of its kinetic energy on Nb, 24% on O and 15% on Na. O moves furthest.", "The displacements are unsettled and may be far off, and the sums at 50 to 200 K are less sure than the rest, since they rest on the longest waves, which the interpolation makes too soft.", "The dispersion's lines are in the reciprocal axes of the conventional cell, and run from Γ up to the wave that doubles the primitive cell. A point with * is interpolated, which is least sure for the lowest branches, and can make a real mode imaginary. At ζ = 0 the longitudinal modes have their shift for that direction. Here the interpolation may well make the lowest modes too soft."]}, "run_times": {"this_property": ["r²SCAN single point, 46 runs: from 9 s (10 atoms, 128 k-points) to 35 s (20 atoms, 64 k-points) on 4 vCPUs (AMD EPYC), summing to 18 min.", "r²SCAN DFPT permittivity and Born charges with their ground state (10 atoms, 108 k-points, further k-points of its own for the field's response): 8 s on 16 vCPUs (AMD EPYC).", "phonopy, phonon spectrum and thermal properties from given force constants (10 atoms): 4 s on 4 vCPUs (AMD EPYC).", "phonopy, phonon density of states from given force constants (10 atoms): 3 s on 4 vCPUs (AMD EPYC).", "phonopy, phonon dispersion from given force constants (10 atoms): 2 s on 4 vCPUs (AMD EPYC).", "Together these used 75 vCPU-minutes."]}}